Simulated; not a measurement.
{"formula": "Na3N", "space_group": "Pm-3m", "property": "band gap", "method": {"name": "HSE06, without phonons or spin–orbit coupling", "program": "dft", "known_error": "In our tests HSE06 closed several narrow gaps, of up to 0.3 eV, and an optical one of 0.75 eV. A zero can also be false where the real crystal has a lower symmetry."}, "notes": ["The calculation keeps the crystal's symmetry, so it could miss a gap that needs orbitals or charges to order, or atoms to pair."], "caution": "The crystal's structure or ground state is in some doubt; see the notes after the results.", "structure": {"cell": {"a": 4.698}, "sites": [["Na", "3c", 0, 0.5, 0.5], ["N", "1b", 0.5, 0.5, 0.5]], "relaxed_in": "r²SCAN+rVV10", "starting_structure": "a measured one from the Crystallography Open Database"}, "values": {"band_gap_eV": 0.0}, "ground_state": {"method": "r²SCAN+rVV10", "program": "dft", "energy_above_hull_meV_per_atom": 260, "band_gap_eV": 0.0, "magnetic_order": "none"}, "notes_on_the_results": {"notes": ["The valence and conduction bands overlap, by at least 0.13 eV.", "The remaining notes are on the crystal's structure and ground state.", "The ground state's bands, in r²SCAN+rVV10, touch or overlap only slightly, and that functional can close a real gap."]}, "run_times": {"this_property": ["HSE06 single point (4 atoms, 128 k-points): 7 s on 16 vCPUs (AMD EPYC)."]}}